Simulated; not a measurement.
{"formula": "Cs3SiS3", "space_group": "C2/m", "property": "electric field gradients and quadrupole couplings", "method": {"name": "r²SCAN+rVV10", "program": "dft", "known_error": "In our tests on 74 crystals, 83 quadrupole couplings of various elements lay typically 10% from the measured ones, and within 25% four times in five, though small ones can be far off."}, "notes": ["The gradients are for atoms at rest. Vzz is the tensor's principal value of largest size. A coupling is the size of eQVzz/h, for the isotope's tabulated quadrupole moment Q (Stone, IAEA, INDC(NDS)-0833, 2021). A site's number counts its element's sites in the structure's order.", "The remaining notes are on the crystal's structure and ground state.", "The gap in r²SCAN+rVV10 is typically 20 to 30% too narrow, by our tests."], "values": {"sites": {"Cs1": {"Vzz_1e21_V_per_m2": -14.4, "asymmetry": 0.78, "isotope": "133Cs", "quadrupole_coupling_size_MHz": 1.19, "highest_NQR_line_MHz": 0.239}, "Cs2": {"Vzz_1e21_V_per_m2": -7.52, "asymmetry": 0.76, "isotope": "133Cs", "quadrupole_coupling_size_MHz": 0.624, "highest_NQR_line_MHz": 0.126}, "Cs3": {"Vzz_1e21_V_per_m2": 10.2, "asymmetry": 0.64, "isotope": "133Cs", "quadrupole_coupling_size_MHz": 0.847, "highest_NQR_line_MHz": 0.173}, "Si": {"Vzz_1e21_V_per_m2": -2.25, "asymmetry": 0.02}, "S1": {"Vzz_1e21_V_per_m2": 11.2, "asymmetry": 0.08, "Vzz_axis": "along a (towards a neighbouring Si)", "isotope": "33S", "quadrupole_coupling_size_MHz": 18.7, "highest_NQR_line_MHz": 9.39}, "S2": {"Vzz_1e21_V_per_m2": 10.9, "asymmetry": 0.11, "Vzz_axis": "towards a neighbouring Si", "isotope": "33S", "quadrupole_coupling_size_MHz": 18.2, "highest_NQR_line_MHz": 9.14}}}, "structure": {"cell": {"a": 9.227, "b": 13.295, "c": 8.512, "beta": 115.41}, "sites": [["Cs", "4e", 0.25, 0.25, 0], ["Cs", "4h", 0, 0.1738, 0.5], ["Cs", "4i", 0.2681, 0, 0.3135], ["Si", "4i", 0.3915, 0, 0.8539], ["S", "4i", 0.1608, 0, 0.8607], ["S", "8j", 0.0898, 0.3681, 0.2828]], "relaxed_in": "r²SCAN+rVV10", "starting_structure": "a calculated one, made by putting other elements into a structure from the Materials Project or the Crystallography Open Database and relaxing it with the learned potential PET-OMat"}, "ground_state": {"method": "r²SCAN+rVV10", "program": "dft", "energy_above_hull_meV_per_atom": 0, "magnetic_order": "none"}, "notes_on_the_results": {"notes": ["By Löwdin's projections, S1's p orbital along the axis of Vzz holds 1.36 electrons, and the two across it 1.68 each on average; S2's p orbital along the axis of Vzz holds 1.36 electrons, and the two across it 1.68 each on average. These counts move charge from anions to cations, so they compare only between sites with like neighbours, and to about 0.03 electron. In our tests such counts followed large changes of a gradient, but not always those of about 10%."]}, "run_times": {"this_property": ["r²SCAN+rVV10 single point with electric field gradients (14 atoms, 84 k-points): 12 s on 16 vCPUs (Intel Xeon).", "r²SCAN+rVV10 single point (14 atoms, 84 k-points): 20 s on 16 vCPUs (Intel Xeon).", "Together these used 8.5 vCPU-minutes."]}}